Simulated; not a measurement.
{"material": "amorphous SiO₂/largely crystalline HfO₂ with an oxide layer of 50% P and 50% U", "family": "dipole layers between amorphous silica and largely crystalline hafnia", "design": {"dopant": "U", "codopant": "P", "share": 50}, "added_cations_1e14_per_cm2": {"P": 3.63, "U": 3.63}, "method": "Learned potentials made this structure. NEP89 quenched the two films, and PET-MAD relaxed them, and then, with every mass set to 25 u, melted the middle of the stack at 5000 K, held it at 3200 K for 4.5 ps, cooled it to 1400 K in 9 ps and then to 100 K, and relaxed it. r²SCAN at 500 eV (PAW, Γ point, dipole correction) then relaxed it for up to 12 steps, towards 0.12 eV/Å. Atoms tagged 0 stayed where the potentials put them, and those tagged 2 moved as one body. The undoped stacks' and crystalline oxides' values were calculated beforehand in the DFT code, with the same PAW files. A threshold shift is the vacuum step of a blank, which is the same stack with a layer of HfO₂, less this stack's. In trials with P alone, no chain of bonds joined the silica to the hafnia in 3 of 16 cells. The shift of such a cell is that of two separate faces with the oxide between them, and not of a bonded gate stack.", "check_against_measurements": "This method missed its check: for six elements, differences between mean shifts were 0.32 V off, where 0.25 was allowed and predicting no change gives 0.44. That supports a large change's direction, and not its size. The other quantities are unchecked. No measured shift was compared for P. No measured shift was compared for U.", "limits": "There is no silicon channel, gate metal or fixed charge, and the layer was put at the interface by hand. The potentials have no explicit long-range electrostatics. PET-MAD's energies favour large dipoles more than r²SCAN's do, so it probably exaggerates differences between layers. The slab's free faces can set its gap. The melt's height is fixed by an assumed volume for each oxide, which the added thickness mostly repeats.", "note": "This is one small glass. Its step scatters from glass to glass by 0.6 to 1.2 V, depending on the layer, so only the mean of many is a prediction. A state's shares are as the DFT code divides it among the atoms, and another division would give other shares.", "zero_of_the_shifts": "The blank only adds HfO₂ to HfO₂, which should shift nothing, yet its vacuum step lies 0.26 ± 0.05 V from that of the stack with no layer, for an unknown cause. So the zero of these shifts is unsure by about that much, and those from the blank were mostly more negative than the measured ones.", "threshold_shift_of_all_cells_V": {"mean": -0.467, "standard_error": 0.073, "cells": 119, "mean_from_the_stack_with_no_layer": -0.19}, "r2SCAN": {"vacuum_step_hafnia_less_silica_eV": -1.619, "slab_gap_eV": 1.055, "highest_filled_state_shares": {"Si": 0.0, "O": 0.93, "Hf": 0.01, "P": 0.04, "U": 0.02}, "lowest_empty_state_shares": {"Si": 0.0, "O": 0.1, "Hf": 0.0, "P": 0.0, "U": 0.89}, "threshold_shift_V": -0.783, "largest_force_left_eV_per_angstrom": 0.113, "dopants": {"P": {"effective_coordination_number": 3.89, "oxygen_bond_angstrom": 1.536, "share_of_its_oxygens_on_Si": 0.0, "share_of_its_oxygens_on_Hf": 0.47}, "U": {"effective_coordination_number": 4.22, "oxygen_bond_angstrom": 2.017, "share_of_its_oxygens_on_Si": 0.21, "share_of_its_oxygens_on_Hf": 0.47}}, "Si_O_Si_bridges": 45, "oxygens_on_one_Si": 6, "O_O_bonds": 0}, "structure_from_the_learned_potentials": {"cell_angstrom": [10.5, 10.5, 31.0], "elements": "Si O O O O O Si Si Si O O Si O O O O Si O Si O O Si Si O O O Si O O Si O O Si Si O Si O Si O O Si Si Si O O O O O Si O O O O O O O O O Si O O O Si O Si O Si O O O Si O Hf Hf Hf O O O O O O O O O O O O Hf Hf Hf O O Hf Hf Hf O Hf Hf O Hf Hf O O O O O Hf O O O Hf Hf O Hf O O O Hf O Hf O O O O O O O O Hf O O O O O O Hf Hf Hf O Hf O O O O O O O O O O O P O O U P O O O O U U U O O O O O O O P P O O", "tags": "111000101110100101011000000101000111100011001001010100101011011010010101222211222112211111121122212121211122111121112212211112222212212122211122111111111111111111111111111111", "positions_angstrom": [[7.836, 6.673, 13.09], [9.036, 4.99, 10.066], [4.689, 0.932, 10.558], [1.648, 9.165, 5.877], [3.771, 7.743, 5.499], [7.476, 1.032, 6.14], [1.884, 4.195, 11.17], [8.667, 5.42, 8.553], [5.06, 5.868, 14.139], [10.281, 5.781, 18.351], [4.697, 2.06, 12.964], [5.131, 8.196, 6.286], [4.211, 7.959, 19.708], [7.151, 5.95, 8.433], [3.136, 3.356, 7.442], [6.678, 6.108, 14.091], [9.757, 3.975, 6.531], [6.63, 1.104, 17.792], [4.71, 3.02, 7.414], [3.032, 2.049, 15.027], [1.842, 4.376, 9.559], [0.182, 9.459, 6.493], [2.316, 7.725, 6.195], [6.136, 0.165, 8.162], [9.752, 8.157, 6.156], [8.655, 4.036, 7.719], [6.038, 0.501, 6.602], [10.093, 0.736, 10.395], [9.465, 2.635, 5.726], [9.294, 4.272, 11.507], [4.958, 1.707, 6.476], [1.26, 6.576, 5.776], [10.224, 6.617, 6.341], [3.738, 1.562, 11.745], [2.09, 9.733, 14.521], [4.409, 2.702, 14.449], [7.146, 9.974, 13.961], [5.891, 5.716, 7.444], [1.317, 1.88, 8.744], [0.708, 3.971, 7.248], [5.819, 1.282, 9.432], [3.375, 6.916, 11.75], [0.189, 0.71, 8.903], [9.818, 6.382, 7.912], [8.466, 10.349, 11.972], [0.458, 9.828, 8.069], [9.933, 0.17, 5.777], [5.6, 2.084, 15.405], [9.016, 1.282, 6.493], [7.168, 7.849, 12.048], [6.062, 6.858, 6.27], [8.752, 2.714, 11.636], [9.345, 1.273, 8.114], [4.539, 5.926, 8.336], [3.666, 7.431, 10.221], [2.402, 7.455, 7.805], [4.334, 6.634, 15.402], [9.585, 5.311, 5.602], [8.634, 1.186, 11.036], [2.453, 5.59, 11.729], [4.741, 8.423, 7.857], [4.564, 9.677, 13.81], [7.961, 9.08, 12.837], [5.104, 2.772, 8.959], [3.025, 9.576, 13.239], [5.697, 9.625, 5.78], [1.774, 3.389, 8.313], [8.825, 7.913, 13.659], [5.662, 4.224, 6.844], [2.701, 8.184, 12.482], [3.788, 7.325, 8.612], [7.276, 1.318, 10.142], [4.465, 4.571, 25.061], [7.965, 9.823, 25.079], [6.215, 1.906, 23.964], [7.965, 0.791, 23.687], [2.629, 7.442, 21.795], [8.466, 7.006, 16.642], [6.216, 8.529, 25.449], [4.466, 3.318, 23.476], [7.968, 8.573, 23.494], [4.292, 5.291, 20.409], [6.002, 8.41, 16.081], [6.213, 5.718, 25.494], [6.212, 0.472, 25.5], [2.932, 3.446, 19.332], [6.186, 2.065, 21.77], [2.751, 6.438, 20.012], [4.345, 9.243, 21.326], [6.199, 6.133, 20.273], [6.309, 7.381, 21.8], [4.465, 0.79, 23.679], [9.65, 6.043, 20.247], [2.122, 0.521, 16.007], [4.464, 9.825, 25.076], [0.964, 0.792, 23.68], [0.965, 4.572, 25.067], [7.869, 3.526, 21.357], [4.467, 8.57, 23.493], [6.307, 0.849, 20.001], [7.963, 4.571, 25.065], [0.86, 10.202, 19.558], [2.715, 0.475, 25.497], [1.19, 7.888, 19.595], [9.783, 9.994, 21.603], [6.175, 4.582, 21.647], [2.716, 7.161, 23.974], [9.711, 3.279, 25.44], [9.806, 2.121, 21.786], [9.789, 7.426, 21.785], [4.545, 3.322, 21.052], [1.052, 8.99, 21.49], [9.718, 8.531, 25.45], [8.02, 8.842, 21.393], [9.594, 4.603, 21.644], [2.724, 2.628, 21.831], [7.965, 6.046, 23.681], [9.714, 1.909, 23.968], [8.088, 10.191, 19.831], [9.716, 7.162, 23.975], [2.717, 5.72, 25.494], [6.293, 9.914, 21.574], [0.08, 0.627, 15.758], [5.897, 6.628, 18.174], [4.19, 10.264, 16.45], [2.716, 3.279, 25.432], [0.96, 3.319, 23.483], [9.716, 0.474, 25.501], [2.715, 1.908, 23.963], [7.964, 3.319, 23.479], [6.361, 9.182, 18.452], [9.715, 5.719, 25.495], [0.966, 6.044, 23.68], [2.601, 10.076, 21.817], [0.965, 8.57, 23.493], [9.663, 0.932, 20.033], [0.965, 9.826, 25.075], [6.216, 7.162, 23.973], [6.214, 3.277, 25.434], [0.914, 3.486, 21.442], [8.058, 7.468, 19.838], [1.194, 5.297, 20.594], [4.466, 6.044, 23.676], [2.715, 8.532, 25.447], [1.95, 9.221, 17.477], [8.313, 9.996, 16.338], [2.146, 1.598, 17.775], [0.384, 4.086, 11.752], [0.677, 2.492, 19.623], [4.599, 4.308, 14.323], [2.975, 6.48, 17.927], [1.802, 2.832, 18.559], [2.789, 2.858, 11.415], [8.597, 5.35, 12.523], [5.798, 10.38, 15.344], [9.23, 0.754, 16.483], [9.121, 3.717, 17.682], [6.658, 4.516, 16.805], [2.81, 0.318, 12.199], [1.171, 3.874, 17.592], [4.368, 7.627, 17.264], [7.009, 2.911, 17.462], [7.736, 8.224, 17.669], [4.449, 0.292, 20.063], [4.615, 6.448, 12.681], [7.872, 5.014, 19.881], [8.071, 2.239, 19.827], [8.364, 1.885, 15.905], [9.546, 1.007, 17.951], [5.607, 2.861, 19.374], [0.862, 9.027, 18.526], [10.247, 4.672, 17.257], [9.991, 8.734, 18.018], [10.349, 5.089, 15.862]]}, "structure_after_r2SCAN": {"cell_angstrom": [10.5, 10.5, 31.0], "elements": "Si O O O O O Si Si Si O O Si O O O O Si O Si O O Si Si O O O Si O O Si O O Si Si O Si O Si O O Si Si Si O O O O O Si O O O O O O O O O Si O O O Si O Si O Si O O O Si O Hf Hf Hf O O O O O O O O O O O O Hf Hf Hf O O Hf Hf Hf O Hf Hf O Hf Hf O O O O O Hf O O O Hf Hf O Hf O O O Hf O Hf O O O O O O O O Hf O O O O O O Hf Hf Hf O Hf O O O O O O O O O O O P O O U P O O O O U U U O O O O O O O P P O O", "tags": "111000101110100101011000000101000111100011001001010100101011011010010101222211222112211111121122212121211122111121112212211112222212212122211122111111111111111111111111111111", "positions_angstrom": [[7.826, 6.665, 13.042], [9.046, 4.983, 10.065], [4.71, 0.94, 10.558], [1.648, 9.165, 5.877], [3.771, 7.743, 5.499], [7.476, 1.032, 6.14], [1.886, 4.233, 11.148], [8.667, 5.42, 8.553], [4.978, 6.035, 14.057], [10.112, 5.686, 18.03], [4.615, 1.977, 12.993], [5.131, 8.196, 6.286], [3.761, 8.089, 19.373], [7.151, 5.95, 8.433], [3.136, 3.356, 7.442], [6.606, 6.122, 13.978], [9.757, 3.975, 6.531], [6.401, 1.08, 17.368], [4.71, 3.02, 7.414], [2.75, 2.324, 14.77], [1.836, 4.396, 9.544], [0.182, 9.459, 6.493], [2.316, 7.725, 6.195], [6.136, 0.165, 8.162], [9.752, 8.157, 6.156], [8.655, 4.036, 7.719], [6.038, 0.501, 6.602], [10.106, 0.752, 10.395], [9.465, 2.635, 5.726], [9.305, 4.27, 11.504], [4.958, 1.707, 6.476], [1.26, 6.576, 5.776], [10.224, 6.617, 6.341], [3.7, 1.578, 11.672], [1.825, 9.901, 14.286], [4.192, 2.91, 14.306], [6.836, 9.92, 13.625], [5.891, 5.716, 7.444], [1.317, 1.88, 8.744], [0.708, 3.971, 7.248], [5.836, 1.285, 9.422], [3.266, 7.008, 11.704], [0.189, 0.71, 8.903], [9.818, 6.382, 7.912], [8.522, 10.336, 11.966], [0.458, 9.828, 8.069], [9.933, 0.17, 5.777], [5.32, 2.352, 15.353], [9.016, 1.282, 6.493], [7.244, 7.779, 11.886], [6.062, 6.858, 6.27], [8.757, 2.716, 11.636], [9.345, 1.273, 8.114], [4.539, 5.926, 8.336], [3.642, 7.487, 10.201], [2.402, 7.455, 7.805], [4.329, 6.812, 15.344], [9.585, 5.311, 5.602], [8.652, 1.187, 11.036], [2.453, 5.62, 11.708], [4.741, 8.423, 7.857], [4.31, 9.689, 13.592], [7.91, 9.049, 12.721], [5.104, 2.772, 8.959], [2.766, 9.639, 13.032], [5.697, 9.625, 5.78], [1.774, 3.389, 8.313], [8.707, 7.951, 13.678], [5.662, 4.224, 6.844], [2.418, 8.234, 12.328], [3.788, 7.325, 8.612], [7.285, 1.306, 10.15], [4.239, 4.569, 24.691], [7.739, 9.821, 24.709], [5.989, 1.904, 23.594], [7.739, 0.789, 23.317], [2.4, 7.445, 21.416], [7.965, 7.174, 16.58], [5.991, 8.527, 25.078], [4.24, 3.316, 23.106], [7.743, 8.57, 23.124], [4.101, 5.294, 20.081], [5.831, 8.772, 15.938], [5.987, 5.716, 25.124], [5.986, 0.47, 25.13], [2.378, 3.917, 18.777], [5.971, 2.057, 21.422], [2.501, 6.339, 19.625], [4.052, 9.308, 21.031], [6.022, 6.075, 19.943], [6.112, 7.364, 21.428], [4.239, 0.788, 23.309], [9.421, 6.02, 19.907], [1.883, 0.766, 15.687], [4.238, 9.823, 24.706], [0.739, 0.79, 23.31], [0.739, 4.57, 24.696], [7.656, 3.464, 21.008], [4.241, 8.568, 23.123], [5.993, 0.757, 19.5], [7.738, 4.568, 24.695], [0.619, 10.212, 19.178], [2.489, 0.473, 25.127], [0.932, 7.871, 19.199], [9.497, 10.009, 21.178], [5.989, 4.56, 21.332], [2.491, 7.158, 23.603], [9.486, 3.277, 25.07], [9.593, 2.119, 21.39], [9.549, 7.436, 21.421], [4.388, 3.288, 20.784], [0.793, 8.959, 21.118], [9.492, 8.529, 25.08], [7.79, 8.818, 21.037], [9.345, 4.595, 21.307], [2.502, 2.695, 21.394], [7.74, 6.044, 23.311], [9.488, 1.907, 23.598], [7.932, 10.036, 19.229], [9.49, 7.16, 23.604], [2.491, 5.717, 25.124], [6.102, 9.907, 21.114], [-0.136, 0.895, 15.39], [5.608, 6.828, 17.966], [3.951, 10.541, 16.048], [2.49, 3.277, 25.062], [0.734, 3.316, 23.112], [9.49, 0.472, 25.131], [2.489, 1.906, 23.593], [7.738, 3.317, 23.109], [5.763, 9.336, 18.33], [9.489, 5.717, 25.124], [0.741, 6.041, 23.31], [2.298, 10.083, 21.499], [0.739, 8.567, 23.122], [9.435, 0.959, 19.623], [0.739, 9.824, 24.705], [5.99, 7.159, 23.603], [5.988, 3.275, 25.063], [0.683, 3.523, 21.077], [7.842, 7.443, 19.47], [0.917, 5.402, 20.394], [4.24, 6.042, 23.306], [2.489, 8.529, 25.076], [1.855, 9.283, 17.18], [8.181, 10.102, 15.916], [1.966, 1.729, 17.522], [0.399, 4.079, 11.746], [0.332, 2.61, 19.205], [4.41, 4.487, 14.071], [2.822, 6.592, 17.574], [1.398, 3.006, 18.093], [2.853, 2.941, 11.4], [8.617, 5.345, 12.525], [5.57, 10.567, 14.981], [8.985, 0.926, 16.071], [8.657, 3.894, 17.189], [6.082, 4.623, 16.762], [2.658, 0.384, 11.983], [0.628, 3.697, 16.922], [4.155, 7.913, 17.16], [6.662, 2.99, 17.144], [7.557, 8.603, 17.538], [4.13, 0.489, 19.933], [4.527, 6.73, 12.664], [7.662, 4.952, 19.524], [7.758, 2.116, 19.494], [8.042, 1.976, 15.47], [9.275, 1.16, 17.552], [5.304, 2.829, 19.002], [0.701, 9.041, 18.148], [9.867, 4.764, 16.804], [9.877, 8.786, 17.504], [9.91, 5.34, 15.468]]}, "run_times": ["melt and quench of 2 cells with the learned potential PET-MAD, 64 runs (174 atoms): 2,369 to 5,615 s each on 4 vCPUs (AMD EPYC, Intel Xeon).", "r²SCAN relaxation, 128 runs (174 atoms): 483 to 8,116 s each on 16 vCPUs (AMD EPYC, Intel Xeon).", "HSE06 single point, 4 runs (174 atoms): 619 to 844 s each on 16 vCPUs (AMD EPYC)."]}